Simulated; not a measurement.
{"formula": "MoPd5Au2", "space_group": "I4/mmm", "property": "plasma frequency and Fermi velocity", "method": {"name": "r²SCAN", "program": "The DFT code and BoltzTraP2 26.3.1", "known_error": "In our tests on 28 metals, its plasma frequencies missed the measured ones by 13% in the median and were mostly too high, most of all in the magnets Fe and FeSn, at 1.7 and 2.6 times the measured."}, "notes": ["BoltzTraP2 interpolated the bands from 1035 irreducible k-points. The sums over the Fermi surface are at 300 K, without spin–orbit coupling. The plasma frequency is Drude's, unscreened. All electrons are taken to have one mean free path λ, which isn't calculated. Correlations that make electrons heavier are left out.", "These are the figures of the magnetic order that is given, and can change much with that order.", "The remaining notes are on the crystal's structure and ground state.", "r²SCAN can give a metal moments that are too large, or that the real one lacks, and can choose the wrong order."], "values": {"plasma_frequency_eV": 3.58, "rms_fermi_velocity_1e5_m_per_s": 3.5, "resistivity_times_mean_free_path_1e-16_ohm_m2": 15.0, "lowest_plasma_frequency_eV": 2.74, "highest_plasma_frequency_eV": 3.93, "resistivity_times_mean_free_path_along_best_axis_1e-16_ohm_m2": 12.7, "resistivity_times_mean_free_path_along_worst_axis_1e-16_ohm_m2": 23.9}, "structure": {"cell": {"a": 3.971, "c": 15.789}, "sites": [["Mo", "2a", 0, 0, 0], ["Pd", "2b", 0, 0, 0.5], ["Pd", "8g", 0, 0.5, 0.1176], ["Au", "4e", 0, 0, 0.2529]], "relaxed_in": "r²SCAN", "starting_structure": "a calculated one from the Alexandria database"}, "ground_state": {"method": "r²SCAN", "program": "dft", "energy_above_hull_meV_per_atom": 23, "magnetic_order": "antiferromagnetic"}, "notes_on_the_results": {"notes": ["The plasma frequency is 3.93 eV in the ab plane and 2.74 along c, with a root mean square of 3.58. On their own k-mesh, these sums have 0.62 states per eV and atom at the Fermi level.", "The resistivity times λ is 12.7 × 10⁻¹⁶ Ω m² in the ab plane and 23.9 along c, with a harmonic mean of 15.0."]}, "run_times": {"this_property": ["r²SCAN single point with band energies, 14 runs (16 atoms, 400 k-points, spin-polarised): from 41 s (bands at 62 k-points) to 94 s (bands at 259 k-points) on 16 vCPUs (AMD EPYC), summing to 17 min.", "BoltzTraP2, band interpolation and Boltzmann transport, 4 runs (16 atoms, 22 bands): from 4 s (62 irreducible k-points) to 17 s (1,035 irreducible k-points) on 4 vCPUs (AMD EPYC), summing to 32 s.", "Together these used 4.4 vCPU-hours."]}}